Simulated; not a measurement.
{"formula": "Bi2Si3O9", "space_group": "P6_3/m", "property": "doping limits", "method": {"name": "r²SCAN supercells of the charged native defects, at one k-point, corrected for their size, and set against HSE06's band edges", "program": "VASP 6.6.1, with our DFT code for the band edges and the permittivity, and pydefect 0.10.1 for the correction", "known_error": "Where two crystals' limits differed by 0.75 eV or more, the one with the lower value had reached the higher measured carrier density in 26 of 26 p-type pairs, mostly against three oxides, and 36 of 47 n-type ones, and in wide gaps the limits can be too hopeful by 0.7 eV or more."}, "notes": ["The limits are from vacancies of Bi, Si and O; the vacancy of a whole Si₃O₉ ion; interstitial Bi, Si and O; the antisites O on Si, O on Bi, Si on O, Si on Bi and Bi on O. Net charges are in brackets, with any spin. With its electrons paired, each is taken at its usual charges, or, if it has none, at growing charges of both signs, up to one that is too great for it, and beyond 4 only as far as its ions' full charges lead. Unpaired electrons are tried where one of those states has a level for them. A listed state needn't be the defect's stable one anywhere in the gap, and at a high charge may include carriers that the host traps beside it. No molecular ion was calculated as an interstitial. The supercell has 84 atoms, and its images lie 9.5 Å apart. There, at one mean-value k-point, away from Γ, VASP relaxed 101 defect structures with PBEsol, and then, with r²SCAN, each defect's best at each charge that it held. A relaxation stops, often at its first step in the second functional, once it is predicted to gain under 4 meV more in the first or 8 meV in the second, and that gain is counted. One that runs out of steps may have up to 50 meV left. The size correction (after Kumagai and Oba) uses a static permittivity of 7.3 to 11.1 by axis.", "A limit is the Fermi level at which the first of these native defects costs nothing, and says nothing of whether a dopant dissolves or is shallow.", "The remaining notes are on the crystal's structure and ground state.", "With spin–orbit coupling a gap in r²SCAN is usually too narrow, so it needn't be nearer the real one than the gap without."], "caution": "Some of these results are doubtful; see the notes after them.", "structure": {"cell": {"a": 6.844, "c": 9.51}, "sites": [["Bi", "4f", "1/3", "2/3", 0.0252], ["Si", "6h", 0.2793, 0.0653, 0.25], ["O", "6h", 0.0565, 0.8102, 0.25], ["O", "12i", 0.0787, 0.6632, 0.6086]], "relaxed_in": "r²SCAN", "starting_structure": "a calculated one from the Materials Project"}, "values": {"host_band_gap_eV": 5.09, "p_type_limit_above_valence_band_eV": 0.7, "n_type_limit_below_conduction_band_eV": 0.76, "growth_for_these_limits": "the best for each doping"}, "ground_state": {"method": "r²SCAN", "program": "our DFT code", "energy_above_hull_meV_per_atom": 3, "magnetic_order": "none"}, "notes_on_the_results": {"notes": ["Aligned by the mean electrostatic potential, HSE06's valence-band top lies 0.60 eV below r²SCAN's, and its conduction-band bottom 0.23 eV above r²SCAN's, whose gap is 4.26 eV with the supercell's settings. These values leave out spin–orbit coupling, which narrows the ground state's gap by 0.31 eV. The chemical potentials are bounded by the crystal's competing phases, calculated in our DFT code with r²SCAN at 0 K, and by O₂ at 1000 K and 1 bar, with free energies from CODATA and the NIST-JANAF tables. Any lower form of its own formula is ignored. These energies put the crystal 3 meV per atom above its competing phases of other formulas, which is within the functional's error, so it is taken as level with them, which narrows the chemical potentials' range or fixes them.", "p-type limit: 0.70 eV, counted from the valence-band top into the gap. With the Fermi level there, interstitial Bi (3+) costs nothing. This is with chemical potentials, counted from the elements at 0 K, of −1.90 eV for Bi, −6.86 eV for Si and −1.10 eV for O, in equilibrium with O₂ gas at 1000 K and 1 bar, solid SiO₂ from the Materials Project and solid Bi₄Si₃O₁₂ from the Materials Project.", "In that growth, with the Fermi level at the valence-band top, the formation energies, in the order in which the donors would pin it, are −2.10 eV for interstitial Bi (3+), −3.10 eV for the Si₃O₉ vacancy (6+), −1.94 eV for interstitial Si (4+), −1.35 eV for the Si₃O₉ vacancy (5+, spin 1/2), −0.76 eV for Bi on O (5+), −0.19 eV for Bi on O (4+, spin 1/2), 0.10 eV for the O vacancy (2+), 0.16 eV for interstitial Bi (2+, spin 1/2), 0.79 eV for interstitial Si (3+, spin 1/2), 2.25 eV for Si on O (6+), 2.31 eV for Si on O (5+, spin 1/2), 1.56 eV for Bi on O (3+), 3.45 eV for Si on O (4+), 5.51 eV for Si on O (3+, spin 1/2), 3.68 eV for Bi on O (2+, spin 1/2), 2.44 eV for Si on Bi (+), 2.51 eV for the O vacancy (+, spin 1/2), 6.02 eV for Si on O (2+), 5.73 eV for Bi on O (+), 8.56 eV for O on Bi (+) and 9.40 eV for Si on O (+, spin 1/2). Interstitial Bi (3+) has 7 O at 2.35 to 2.85 Å.", "n-type limit: 0.76 eV, counted from the conduction-band bottom into the gap. With the Fermi level there, the Bi vacancy (3−) costs nothing. This is with chemical potentials, counted from the elements at 0 K, of 0.00 eV for Bi, −4.33 eV for Si and −2.37 eV for O, in equilibrium with elemental Bi, solid SiO₂ from the Materials Project and solid Bi₄Si₃O₁₂ from the Materials Project.", "In that growth, with the Fermi level at the conduction-band bottom, the formation energies, in the order in which the acceptors would pin it, are −2.29 eV for the Bi vacancy (3−), −2.42 eV for the Si vacancy (4−), −1.14 eV for interstitial O (2−), −1.98 eV for O on Bi (5−), 0.05 eV for O on Bi (4−, spin 1/2), 0.34 eV for the Si vacancy (3−, spin 1/2), 0.68 eV for O on Si (4−), 1.65 eV for O on Bi (3−), 3.00 eV for O on Si (3−, spin 1/2), 4.04 eV for Bi on O (4−, spin 1/2), 3.93 eV for Bi on O (3−), 7.56 eV for Si on O (4−), 3.97 eV for Bi on O (2−, spin 1/2), 2.02 eV for interstitial O (−, spin 1/2), 4.21 eV for O on Bi (2−, spin 1/2), 4.82 eV for O on Si (2−), 7.39 eV for Si on O (3−, spin 1/2), 7.22 eV for Si on O (2−), 4.07 eV for Bi on O (−), 6.98 eV for O on Bi (−), 7.85 eV for O on Si (−, spin 1/2) and 8.43 eV for Si on O (−, spin 1/2). Where a defect costs more at a greater charge, by these energies it never takes that charge with the Fermi level in the gap. For O on Si (6−) there is only a rough estimate from PBEsol, by which it would pin the Fermi level later. Around the Bi vacancy (3−), its 3 nearest O (at first 2.15 Å away) move about 0.25 Å outwards.", "HSE06 often falls short in a gap this wide. DD-RSH-CAM, a hybrid whose exact exchange follows the crystal's screening in r²SCAN, puts the band edges 6.6 eV apart, by our DFT code and without spin–orbit coupling. In oxides that is often 0.5 eV or more too wide. With its edges in place of HSE06's, the same defects would give a p-type limit of 1.71 eV and an n-type limit of 1.30 eV. In our tests on four oxides and nitrides, published n-type limits lay within about 0.2 eV of DD-RSH-CAM's, and three p-type ones between the two hybrids'.", "Interstitial Bi (5+), interstitial Bi (4+), O on Si (2+), O on Si (+), O on Bi (3+) and O on Bi (2+) are left out, since each doesn't hold that charge here, and takes electrons from the valence band or from distant atoms. Whether a defect holds a charge was tested only in PBEsol or r²SCAN, so a state that is left out might be held with the Fermi level between r²SCAN's band edge and HSE06's. A hole or an electron in a wide orbital that is made of a band's own states is taken to move with that band's edge from r²SCAN to HSE06. The formation energies above include that change, which is 1.20 eV for O on Bi (+).", "The remaining notes are on the crystal's structure and ground state.", "Without spin–orbit coupling, a wide gap in r²SCAN of an oxide of Bi is typically within about 10% of the measured edge of absorption."]}, "run_times": {"this_property": ["Our DFT code, r²SCAN single point (28 atoms, 48 k-points): 11 s on 4 vCPUs (AMD EPYC).", "Our DFT code, r²SCAN single point (28 atoms, 144 k-points): 8 s on 16 vCPUs (AMD EPYC).", "Our DFT code, HSE06 single point (28 atoms, 18 k-points): 41 s on 16 vCPUs (AMD EPYC).", "Our DFT code, r²SCAN single point with band energies (28 atoms, 75 k-points, bands at 4 k-points): 20 s on 4 vCPUs (AMD EPYC).", "Our DFT code, r²SCAN DFPT Γ-point phonons, permittivity and Born charges with their ground state (28 atoms, 48 k-points, further k-points of its own for the field's response): 85 s on 16 vCPUs (Intel Xeon).", "pydefect, finite-size charge corrections, 145 runs: 2 to 3 s each on 4 vCPUs, summing to 5.2 min.", "Our DFT code, r²SCAN DFPT permittivity and Born charges with their ground state (28 atoms, 48 k-points, further k-points of its own for the field's response): 19 s on 16 vCPUs (AMD EPYC).", "Our DFT code, RPA@r²SCAN dielectric matrix at one q-point with its ground state (28 atoms, 4 k-points, 1,609 empty bands, 150 eV screening cutoff): 52 s on 16 vCPUs (AMD EPYC).", "Our DFT code, DD-RSH-CAM single point (28 atoms, 18 k-points): 55 s on 16 vCPUs (AMD EPYC).", "Its runs, timed or not, include those on the perfect crystal, and any on an element, but not those behind its hull of competing phases."]}}